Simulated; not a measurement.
{"formula": "Cs3U2NpS9", "space_group": "P-3m1", "property": "band gap", "method": {"name": "HSE06, without phonons or spin–orbit coupling", "program": "dft", "known_error": "We have no test on such magnets, and in our tests on four magnetic dioxides of actinides HSE06 missed the measured gap by 0.3 eV on average."}, "notes": ["Whether the gap is direct is judged in the zone of the magnetic cell, which is twice as large as the crystal's primitive cell and folds its bands.", "HSE06 with spin–orbit coupling isn't set up here for magnets.", "Spin–orbit coupling, which is left out, splits a partly filled f shell, and may change this gap markedly.", "The remaining notes are on the crystal's structure and ground state.", "A partly filled 5f shell has several states in r²SCAN, and a calculation can end in one that is up to 0.1 eV per atom above the lowest, with another gap and another ranking of the magnetic orders.", "The ground state's moments on uranium and neptunium are the spins alone, without the orbital moments that spin–orbit coupling brings. The real moments on uranium and neptunium, and their order, may be quite different, or they may vanish.", "r²SCAN puts the filled 5f levels of uranium and neptunium too high and the empty ones too low, so the real gap may be much wider than r²SCAN's.", "The ground state's two gaps alone don't show whether spin–orbit coupling has inverted the bands.", "r²SCAN+rVV10 can choose the wrong magnetic order, or give one to a crystal that really has none."], "caution": "The crystal's structure or ground state is in some doubt; see the notes after the results.", "values": {"band_gap_eV": 1.15, "gap_type": "direct", "least_direct_gap_eV": 1.15, "band_gap_with_spin_orbit_eV": null}, "structure": {"cell": {"a": 7.385, "c": 9.049}, "sites": [["Cs", "1a", 0, 0, 0], ["Cs", "2d", "1/3", "2/3", 0.3349], ["U", "2d", "1/3", "2/3", 0.8325], ["Np", "1b", 0, 0, 0.5], ["S", "3e", 0.5, 0, 0], ["S", "6i", 0.1697, 0.8303, 0.6717]], "relaxed_in": "r²SCAN+rVV10", "starting_structure": "a calculated one from the Alexandria database"}, "ground_state": {"method": "r²SCAN+rVV10", "program": "dft", "energy_above_hull_meV_per_atom": 0, "band_gap_eV": 0.49, "band_gap_with_spin_orbit_eV": 0.26, "magnetic_order": "ferrimagnetic"}, "notes_on_the_results": {"notes": ["Both edges belong to the majority spin.", "The remaining notes are on the crystal's structure and ground state.", "A distortion to a lower symmetry shifts atoms by up to 0.07 Å, which is averaged out in the structure that is given."]}, "run_times": {"this_property": ["HSE06 single point with band energies (30 atoms, 9 k-points, bands at 6 k-points, spin-polarised): 9.0 min on 32 vCPUs (AMD EPYC).", "PBEsol+U single point, 2 runs (30 atoms, 4 k-points, spin-polarised): 89 s to 12 min each on 4 vCPUs (Intel Xeon).", "PBEsol+U search for the lowest filling of the orbitals (30 atoms, 4 k-points, spin-polarised, light settings): 20 min on 4 vCPUs (Intel Xeon).", "HSE06 single point with band energies, with its SCF unconverged, 2 runs (30 atoms, 9 k-points, bands at 6 k-points, spin-polarised): 3.0 to 5.1 min each on 32 vCPUs (Intel Xeon).", "Together these used 11 vCPU-hours."]}}